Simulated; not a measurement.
{"formula": "NaN3", "space_group": "C2/m", "property": "electric field gradients and quadrupole couplings", "method": {"name": "r²SCAN", "program": "dft", "known_error": "In our tests on 74 crystals, 83 quadrupole couplings of various elements lay typically 10% from the measured ones, and within 25% four times in five, though small ones can be far off."}, "notes": ["The gradients are for atoms at rest. Vzz is the tensor's principal value of largest size. A coupling is the size of eQVzz/h, for the isotope's tabulated quadrupole moment Q (Stone, IAEA, INDC(NDS)-0833, 2021). A site's number counts its element's sites in the structure's order.", "The remaining notes are on the crystal's structure and ground state.", "r²SCAN makes azides too stable beside N₂. So an azide can seem stable though the real one would release energy by giving off N₂.", "The gap in r²SCAN is typically 20 to 30% too narrow, by our tests."], "structure": {"cell": {"a": 6.126, "b": 3.651, "c": 5.2, "beta": 105.74}, "sites": [["Na", "2a", 0, 0, 0], ["N", "2d", 0, 0.5, 0.5], ["N", "4i", 0.3941, 0, 0.2753]], "relaxed_in": "r²SCAN", "starting_structure": "a calculated one from the Materials Project"}, "values": {"sites": {"Na": {"Vzz_1e21_V_per_m2": 0.29, "asymmetry": 0.62, "Vzz_axis": "at 87° to its shortest bond (to N)", "isotope": "23Na", "quadrupole_coupling_size_MHz": 0.724, "highest_NQR_line_MHz": 0.384}, "N1": {"Vzz_1e21_V_per_m2": -1.54, "asymmetry": 0.09, "isotope": "14N", "quadrupole_coupling_size_MHz": 0.761, "highest_NQR_line_MHz": 0.588}, "N2": {"Vzz_1e21_V_per_m2": 4.46, "asymmetry": 0.01, "isotope": "14N", "quadrupole_coupling_size_MHz": 2.21, "highest_NQR_line_MHz": 1.66}}}, "ground_state": {"method": "r²SCAN", "program": "dft", "energy_above_hull_meV_per_atom": 0, "magnetic_order": "none"}, "run_times": {"this_property": ["r²SCAN single point with electric field gradients (4 atoms, 672 k-points): 5 s on 4 vCPUs (AMD EPYC)."]}}